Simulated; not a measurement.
{"formula": "WS2", "space_group": "P6_3/mmc", "property": "a dopant's or impurity's charge states, levels and formation energy", "of": {"defect": "Hf on W's site"}, "series": ["Guests on W's site in WS2 (P6_3/mmc)", "Hf on W's site in different crystals"], "results": {"r²SCAN+rVV10": {"method": {"name": "r²SCAN+rVV10 supercell at one k-point, searched from several starting structures in PBEsol, corrected for its size, and set against HSE06's band edges, with the energies of the states that are stable or nearly so from a larger supercell of 114 atoms at four k-points", "program": "VASP 6.6.1 for the supercells and the alignment of the band edges, and our DFT code for the host's permittivities, gap in HSE06 and competing phases, with our own scripts for the search, the relaxations and the size correction", "known_error": "As it's run here, against 33 measured levels of 4d and 5d metals on a site (21 in Si or Ge), this method was 0.18 eV off on average, or 14% of the gap (35% at worst), and mostly too high, where guessing mid-gap is 26% off. Any that it didn't find in the gap (5) count as at its edge. That passed our mark. The tests of the method as it's run here weren't blind: the calculation, and our rules for which values count, were refined after results on those cases had been seen, though nothing was fitted to them. Formation energies were checked only for 8 interstitial 3d metals in Si, and were 0.43 eV (16%) from measured ones on average, and mostly too low.", "formation_energies": "They are VASP's, all raised by 0.06 eV, which is our DFT code's difference from it on single points at a charge of −2, each with its own elements. That is because VASP's PAW files here are lighter."}, "values": {"host_band_gap_in_HSE06_eV": 1.58, "stable_charges": [0, -1, -2], "transition_levels": [{"charges": "0/-1", "above_valence_band_eV": 0.29, "below_conduction_band_eV": 1.29}, {"charges": "-1/-2", "above_valence_band_eV": 0.69, "below_conduction_band_eV": 0.89}], "formation_energy_with_fermi_level_at_valence_band_top_eV": {"+1": 2.25, "0": 1.67, "-1": 1.96, "-2": 2.65}, "formation_energy_with_fermi_level_in_mid_gap_eV": 1.07, "growth_for_these_energies": {"favours_the_defect": "most", "chemical_potentials_from_elements_at_0_K_eV": {"Hf": -2.67, "W": 0.0}, "in_equilibrium_with": ["solid HfS₂ from the Materials Project"]}, "unpaired_electrons": {"0": 0, "-1": 1, "-2": 0}, "capture_of_a_carrier": {"check_of_the_relaxation_energy": {"method": "r²SCAN+rVV10 in VASP, on its own structures, corrected for each cell's size", "in_the_first_supercell_at_one_k_point_eV": 0.03, "in_114_atoms_with_four_k_points_eV": 0.01}, "charge_before": -1, "captures": "electron", "zero_phonon_line_eV": 0.89, "relaxation_energy_eV": 0.03, "mean_phonon_energy_meV": null, "huang_rhys_factor": null, "classical_barrier_to_nonradiative_capture_eV": null, "emission_peak_if_radiative_eV": 0.87, "emission_width_at_300_K_eV": 0.09}}, "bader_charges": {"method": "Bader's partition of r²SCAN+rVV10's density in our DFT code, on VASP's structures and spins, in units of e. They are usually much smaller than formal charges.", "by_the_cell's_charge": {"0": {"guest": 1.93, "atom_that_it_replaces": 1.46, "nearest_neighbours": [{"element": "S", "count": 6, "mean_charge": -0.82, "in_the_perfect_crystal": -0.73}]}, "−1": {"guest": 1.91, "atom_that_it_replaces": 1.46, "nearest_neighbours": [{"element": "S", "count": 6, "mean_charge": -0.85, "in_the_perfect_crystal": -0.73}]}, "−2": {"guest": 1.89, "atom_that_it_replaces": 1.46, "nearest_neighbours": [{"element": "S", "count": 6, "mean_charge": -0.88, "in_the_perfect_crystal": -0.73}]}}}, "second_code": {"method": "Our DFT code repeated the stable states in r²SCAN+rVV10 as single points on VASP's structures and spins, with its own PAW files and its own energies of the elements. It then searched each for a lower electronic state, with the spin free and the atoms held. The structures, the band edges, any change in a larger supercell and any hydrogen-like estimate are taken from the first calculation, so those aren't checked.", "levels_above_valence_band": {"(0/−1)": {"VASP_eV": 0.29, "dft_eV": 0.29, "difference_as_percent_of_the_gap": -0.3}, "(−1/−2)": {"VASP_eV": 0.69, "dft_eV": 0.67, "difference_as_percent_of_the_gap": -1.1}}, "formation_energy_from_the_elements_in_mid_gap": {"VASP_eV": -1.66, "dft_eV": -1.6, "difference_as_percent": 3.5}, "search_by_charge": {"0": "It found no state more than 0.05 eV lower.", "−1": "It found no state more than 0.05 eV lower.", "−2": "It found no state more than 0.05 eV lower."}}, "g0w0": {"method": "Our DFT code ran G₀W₀ from r²SCAN, without spin–orbit coupling, on the host's own cell, with a k-mesh of 5×5×2, and on the defect's closed shells, with the supercell's 54 sites and one k-point. A closed shell's quasiparticle gives the level with the atoms held, and our own code corrects that for the cell's size, taking its charge as a point. It also adds the change that treating the layers as dielectric slabs makes to r²SCAN+rVV10's level in that cell. VASP's energy of the relaxation that follows is added where an electron leaves, and subtracted where one arrives. A level that takes several electrons at once is the mean of its steps. These levels weren't converged in the cell's size or checked against measurements, and a d or f level can depend strongly on the functional from which G₀W₀ starts.", "host's_gap_eV": 1.58, "levels": {"(0/−1)": {"r²SCAN+rVV10's_level_as_percent_of_HSE06's_gap": 19, "G₀W₀'s_level_above_its_valence_band_eV": 0.27, "as_percent_of_its_gap": 17, "steps": [{"from_charge": 0, "to_charge": -1, "G₀W₀'s_level_with_the_atoms_held_eV": 0.22, "r²SCAN+rVV10's_relaxation_energy_eV": 0.02, "change_in_a_larger_supercell_eV": 0.06}]}, "(−1/−2)": {"r²SCAN+rVV10's_level_as_percent_of_HSE06's_gap": 44, "G₀W₀'s_level_above_its_valence_band_eV": 0.69, "as_percent_of_its_gap": 44, "steps": [{"from_charge": -2, "to_charge": -1, "G₀W₀'s_level_with_the_atoms_held_eV": 0.64, "r²SCAN+rVV10's_relaxation_energy_eV": 0.01, "change_in_a_larger_supercell_eV": 0.04}]}}}}, "HSE06": {"method": {"name": "HSE06 supercell at one k-point, with the atoms relaxed from where r²SCAN+rVV10 left them after a search in PBEsol, and corrected for its size, with r²SCAN+rVV10's changes of energy in a larger supercell of 114 atoms at four k-points", "program": "Our DFT code, after the semilocal runs in VASP 6.6.1, with our own scripts for the search, the relaxations and the size correction", "known_error": "As it's run here, against 33 measured levels of 4d and 5d metals on a site (21 in Si or Ge), this method was 0.12 eV off on average, or 10% of the gap (32% at worst), and mostly too high, where guessing mid-gap is 26% off. Any that it didn't find in the gap (6) count as at its edge. That passed our mark. The tests of the method as it's run here weren't blind: the calculation, and our rules for which values count, were refined after results on those cases had been seen, though nothing was fitted to them."}, "values": {"host_band_gap_eV": 1.59, "stable_charges": [0, -1, -2], "transition_levels": [{"charges": "0/-1", "above_valence_band_eV": 0.13, "below_conduction_band_eV": 1.46}, {"charges": "-1/-2", "above_valence_band_eV": 0.55, "below_conduction_band_eV": 1.04}], "capture_of_a_carrier": {"check_of_the_relaxation_energy": {"method": "r²SCAN+rVV10 in VASP, on its own structures, corrected for each cell's size", "in_the_first_supercell_at_one_k_point_eV": 0.03, "in_114_atoms_with_four_k_points_eV": 0.01}, "charge_before": -1, "captures": "electron", "zero_phonon_line_eV": 1.04, "relaxation_energy_eV": 0.02, "mean_phonon_energy_meV": null, "huang_rhys_factor": null, "classical_barrier_to_nonradiative_capture_eV": null, "emission_peak_if_radiative_eV": 1.02, "emission_width_at_300_K_eV": 0.08}}}, "DD-RSH-CAM": {"method": {"name": "DD-RSH-CAM supercell at one k-point, with the atoms relaxed from where r²SCAN+rVV10 left them after a search in PBEsol, and corrected for its size, with r²SCAN+rVV10's changes of energy in a larger supercell of 114 atoms at four k-points", "program": "Our DFT code, after the semilocal runs in VASP 6.6.1, with our own scripts for the search, the relaxations and the size correction", "known_error": "As it's run here, against 31 measured levels of 4d and 5d metals on a site (21 in Si or Ge), this method was 0.17 eV off on average, or 13% of the gap (32% at worst), and mostly too high, where guessing mid-gap is 25% off. Any that it didn't find in the gap (6) count as at its edge. That passed our mark. It gave no value for 2 more. The tests of the method as it's run here weren't blind: the calculation, and our rules for which values count, were refined after results on those cases had been seen, though nothing was fitted to them."}, "values": {"host_band_gap_eV": 1.62, "stable_charges": [0, -1, -2], "transition_levels": [{"charges": "0/-1", "above_valence_band_eV": 0.19, "below_conduction_band_eV": 1.43}, {"charges": "-1/-2", "above_valence_band_eV": 0.6, "below_conduction_band_eV": 1.02}], "capture_of_a_carrier": {"check_of_the_relaxation_energy": {"method": "r²SCAN+rVV10 in VASP, on its own structures, corrected for each cell's size", "in_the_first_supercell_at_one_k_point_eV": 0.03, "in_114_atoms_with_four_k_points_eV": 0.01}, "charge_before": -1, "captures": "electron", "zero_phonon_line_eV": 1.02, "relaxation_energy_eV": 0.01, "mean_phonon_energy_meV": null, "huang_rhys_factor": null, "classical_barrier_to_nonradiative_capture_eV": null, "emission_peak_if_radiative_eV": 1.01, "emission_width_at_300_K_eV": 0.06}}}}, "agreement": "The functionals r²SCAN+rVV10, HSE06 and DD-RSH-CAM agree that this defect can turn negative (an acceptor level), and that it is stable at a charge of 0, −1 and −2. A level counts here however deep it is, and needn't dope the crystal. Of the levels that can be compared, (0/−1) differs most: r²SCAN+rVV10, HSE06 and DD-RSH-CAM put it 18%, 8% and 12% of the way up their gaps, and differ by 10% of the gap. These results aren't independent: the hybrids start from r²SCAN+rVV10's structures and spins, or from each other's, and try no other charge, and r²SCAN+rVV10 takes HSE06's band edges.", "formation_energy_from_the_elements_in_mid_gap": {"about": "The guest comes from its element at 0 K, and any atom that it replaces returns to its own, so no compound limits their chemical potentials. The Fermi level is in the middle of HSE06's gap, and each method has its own lowest charge there. The elements have r²SCAN's structures and magnetic orders in each method, but for weak moments and moves worth under 0.05 eV, and any change that r²SCAN found in a larger supercell is added in each. Unless it's noted otherwise, the r²SCAN and rev-vdW-DF2 values are VASP's, shifted by our DFT code's difference from it on single points in r²SCAN. The HSE06 value comes from the same code and supercells as its levels, with no dispersion forces. The rev-vdW-DF2 value comes from single points in VASP on r²SCAN's structures and spins, at each charge within 0.5 eV of the lowest in r²SCAN. HSE06's and rev-vdW-DF2's formation energies haven't been checked against measurements. HSE06's value rests on elemental Hf and W, and a hybrid is poorly suited to a metal with partly filled d bands.", "r²SCAN+rVV10": {"program": "VASP, shifted towards our DFT code", "charge": -2, "energy_eV": -1.6}, "HSE06": {"program": "our DFT code", "charge": -2, "energy_eV": -1.64, "by_charge_with_fermi_level_at_valence_band_top_eV": {"0": -0.73, "−1": -0.6, "−2": -0.05}}, "rev-vdW-DF2": {"program": "VASP, shifted towards our DFT code", "charge": -2, "energy_eV": -1.37}, "agreement": {"on_the_sign": "they agree", "spread_eV": 0.27, "spread_as_percent_of_the_mean_size": 18}}, "explaining_quantities": {"about": "These are for the first supercell, and the charges that came out stable, except those whose energy is only an estimate. Each functional relaxes from the last one's structure, and stops once it's predicted to gain under 8 meV more (16 in r²SCAN, after its first step), so distances may be a few hundredths of an Å off its own minimum, or still the last one's. One k-point can split bonds that should be equal, by as much as 6% for a soft centre in a narrow gap, and so a splitting of that size doesn't show a real distortion. A guest's move off its site may be false too. Orbitals are Kohn–Sham ones at the supercell's one k-point, which misses the band edges, and count from that functional's own valence-band top with no correction for the cell's charge, so they aren't transition levels. The nearest atoms needn't all be bonded.", "host_band_edges_on_r²SCAN+rVV10's_structure_with_the_mean_potentials_aligned": {"r²SCAN+rVV10": {"valence_band_top_eV": 0.0, "conduction_band_bottom_eV": 1.15}, "HSE06": {"valence_band_top_eV": -0.25, "conduction_band_bottom_eV": 1.33}}, "host_static_permittivity_in_r²SCAN_principal_values": [5.4, 13.3, 13.3], "r²SCAN+rVV10": {"moments_and_shares": "within VASP's atomic spheres", "nearest_atoms_of_the_replaced_atom_Å": {"S": [2.4, 2.4, 2.41, 2.41, 2.41, 2.41]}, "by_charge": {"0": {"no_atom_moved_in_this_functional": true, "nearest_atoms_Å": {"S": [2.47, 2.46, 2.48, 2.48, 2.49, 2.49]}, "guest_off_its_site_Å": 0.01, "largest_move_of_a_host_atom_Å": 0.09, "the_cell's_moment_μB": 0, "highest_filled_orbital": {"eV": -0.41, "percent_on_the_guest": 8}, "lowest_empty_orbital": {"eV": -0.01, "percent_on_the_guest": 7}}, "-1": {"no_atom_moved_in_this_functional": true, "nearest_atoms_Å": {"S": [2.47, 2.47, 2.48, 2.49, 2.49, 2.49]}, "guest_off_its_site_Å": 0.01, "largest_move_of_a_host_atom_Å": 0.09, "the_cell's_moment_μB": 1, "moment_on_the_guest_μB": 0.07, "highest_filled_orbital": {"eV": 0.09, "percent_on_the_guest": 8}, "lowest_empty_orbital": {"eV": 0.27, "percent_on_the_guest": 9}}, "-2": {"no_atom_moved_in_this_functional": true, "nearest_atoms_Å": {"S": [2.47, 2.47, 2.49, 2.49, 2.49, 2.49]}, "guest_off_its_site_Å": 0.01, "largest_move_of_a_host_atom_Å": 0.09, "the_cell's_moment_μB": 0, "highest_filled_orbital": {"eV": 0.46, "percent_on_the_guest": 9}, "lowest_empty_orbital": {"eV": 1.49, "percent_on_the_guest": 0}}}}, "HSE06": {"moments_and_shares": "Hirshfeld's and Voronoi's, in our DFT code", "nearest_atoms_of_the_replaced_atom_Å": {"S": [2.39, 2.39, 2.4, 2.4, 2.4, 2.4]}, "by_charge": {"0": {"no_atom_moved_in_this_functional": true, "nearest_atoms_Å": {"S": [2.46, 2.46, 2.48, 2.48, 2.48, 2.48]}, "guest_off_its_site_Å": 0.01, "largest_move_of_a_host_atom_Å": 0.09, "the_cell's_moment_μB": 0, "highest_filled_orbital": {"eV": -0.53, "percent_on_the_guest": 6}, "lowest_empty_orbital": {"eV": 0.21, "percent_on_the_guest": 7}}, "-1": {"no_atom_moved_in_this_functional": true, "nearest_atoms_Å": {"S": [2.46, 2.47, 2.48, 2.48, 2.48, 2.48]}, "guest_off_its_site_Å": 0.01, "largest_move_of_a_host_atom_Å": 0.09, "the_cell's_moment_μB": 1, "moment_on_the_guest_μB": 0.08, "highest_filled_orbital": {"eV": 0.05, "percent_on_the_guest": 7}, "lowest_empty_orbital": {"eV": 0.58, "percent_on_the_guest": 8}}, "-2": {"no_atom_moved_in_this_functional": true, "nearest_atoms_Å": {"S": [2.47, 2.47, 2.48, 2.48, 2.48, 2.48]}, "guest_off_its_site_Å": 0.01, "largest_move_of_a_host_atom_Å": 0.09, "the_cell's_moment_μB": 0, "highest_filled_orbital": {"eV": 0.46, "percent_on_the_guest": 8}, "lowest_empty_orbital": {"eV": 1.88, "percent_on_the_guest": 0}}}}, "DD-RSH-CAM": {"moments_and_shares": "Hirshfeld's and Voronoi's, in our DFT code", "nearest_atoms_of_the_replaced_atom_Å": {"S": [2.39, 2.39, 2.4, 2.4, 2.4, 2.4]}, "by_charge": {"0": {"nearest_atoms_Å": {"S": [2.47, 2.47, 2.49, 2.49, 2.49, 2.49]}, "guest_off_its_site_Å": 0.01, "largest_move_of_a_host_atom_Å": 0.1, "the_cell's_moment_μB": 0, "highest_filled_orbital": {"eV": -0.48, "percent_on_the_guest": 7}, "lowest_empty_orbital": {"eV": 0.31, "percent_on_the_guest": 7}}, "-1": {"nearest_atoms_Å": {"S": [2.48, 2.47, 2.49, 2.49, 2.49, 2.49]}, "guest_off_its_site_Å": 0.01, "largest_move_of_a_host_atom_Å": 0.1, "the_cell's_moment_μB": 1, "moment_on_the_guest_μB": 0.09, "highest_filled_orbital": {"eV": 0.05, "percent_on_the_guest": 7}, "lowest_empty_orbital": {"eV": 0.65, "percent_on_the_guest": 8}}, "-2": {"nearest_atoms_Å": {"S": [2.48, 2.48, 2.49, 2.49, 2.49, 2.49]}, "guest_off_its_site_Å": 0.01, "largest_move_of_a_host_atom_Å": 0.1, "the_cell's_moment_μB": 0, "highest_filled_orbital": {"eV": 0.45, "percent_on_the_guest": 8}, "lowest_empty_orbital": {"eV": 1.95, "percent_on_the_guest": 0}}}}}, "structure": {"host": {"relaxed_in": "r²SCAN+rVV10", "relaxed_by": "our DFT code", "cell": {"a": 3.17, "c": 12.494}, "sites": [["W", "2c", "1/3", "2/3", 0.25], ["S", "4f", "1/3", "2/3", 0.6249]], "starting_structure": "a measured one from the Crystallography Open Database"}, "defect_in_r²SCAN+rVV10": {"supercell_vectors_Å": [[9.511, 0.0, 0.0], [4.756, 8.237, 0.0], [0.0, 0.0, 12.494]], "the_16_nearest_atoms_from_the_guest_by_charge_Å": {"0": [["S", -1.64, -0.94, 1.58], ["S", -1.64, -0.94, -1.58], ["S", 1.67, -0.95, 1.58], ["S", 1.67, -0.95, -1.57], ["S", 0.01, 1.93, -1.57], ["S", 0.01, 1.93, 1.57], ["W", -1.6, -2.75, 0.0], ["W", -3.19, 0.0, 0.0], ["W", 1.62, -2.75, 0.0], ["W", -1.57, 2.78, 0.0], ["W", 3.2, -0.01, 0.0], ["W", 1.59, 2.78, 0.0], ["S", 0.02, -3.64, -1.54], ["S", 0.02, -3.64, 1.54], ["S", -3.15, 1.85, -1.54], ["S", -3.15, 1.85, 1.54]], "-1": [["S", -1.64, -0.94, 1.59], ["S", -1.64, -0.94, -1.59], ["S", 1.67, -0.94, -1.58], ["S", 1.67, -0.94, 1.58], ["S", 0.01, 1.92, 1.58], ["S", 0.01, 1.92, -1.58], ["W", -1.6, -2.76, 0.0], ["W", -3.19, 0.0, 0.0], ["W", 1.62, -2.75, 0.0], ["W", -1.58, 2.78, 0.0], ["W", 3.2, -0.01, 0.0], ["W", 1.59, 2.78, 0.0], ["S", 0.02, -3.65, -1.55], ["S", 0.02, -3.65, 1.55], ["S", -3.15, 1.84, 1.55], ["S", -3.15, 1.85, -1.55]], "-2": [["S", -1.64, -0.94, 1.59], ["S", -1.64, -0.94, -1.59], ["S", 1.66, -0.94, 1.59], ["S", 1.66, -0.94, -1.59], ["S", 0.01, 1.92, 1.59], ["S", 0.01, 1.92, -1.59], ["W", 1.61, -2.75, 0.0], ["W", -1.58, 2.77, 0.0], ["W", -1.6, -2.76, 0.0], ["W", -3.19, 0.0, 0.0], ["W", 1.59, 2.78, 0.0], ["W", 3.2, -0.01, 0.0], ["S", 0.01, -3.65, -1.55], ["S", 0.01, -3.65, 1.55], ["S", -3.16, 1.84, -1.55], ["S", -3.16, 1.84, 1.55]]}}}, "notes": {"on all the methods": ["Charges from +2 to −2 were calculated, in a supercell of 54 atoms whose images lie 9.5 Å apart. There, at one mean-value k-point, away from Γ, VASP relaxed 33 defect structures with PBEsol, and then, with r²SCAN+rVV10, the best at each charge that the defect held. A relaxation stops, often at its first step in the second functional, once it is predicted to gain under 4 meV more in the first or 8 meV in the second (16 after its first step), and that gain is counted. One that runs out of steps may have up to 50 meV left. The size correction (after Kumagai and Oba) uses a static permittivity of 5.4 to 13.3 by axis. That correction takes the crystal as uniform, and served for the search's comparisons of sites, structures and spins in PBEsol and r²SCAN+rVV10, and for relaxation energies. For the formation energies and levels it was then replaced, in each functional and supercell, by a like correction for a Gaussian charge in a stack of dielectric slabs, one for each layer, with 0.8 Å of vacuum between them and the same overall permittivities. That includes a dipole across the nearest gap between layers, whose size was matched to the far atoms' potentials. None of the tests against measurements used the slabs. Of the structures in PBEsol, 12 began from random distortions, at charges of 0, −1 and −2. Where PBEsol left other forms near the best there, the lowest few were relaxed in r²SCAN+rVV10 too. That stage found no clearly lower state that is counted.", "An electron that might trap itself beside it wasn't sought.", "Only the nearest neighbours are listed, so longer bonds may be left out.", "Every value leaves out spin–orbit coupling, which in r²SCAN+rVV10 narrows the host's gap by 0.05 eV (4%). It is strong in the 5d shell of Hf, so any level or spin that involves that shell is less sure.", "The host was relaxed with its symmetry kept. On a coarser k-mesh that both codes took, VASP's gap with the supercell's PAW files differs from our DFT code's in HSE06 by +0.033 eV (+2.1%), and in DD-RSH-CAM by +0.042 eV (+2.6%). The conduction-band bottom is set by our DFT code's gap, so depths below it from VASP's cells would change by as much against VASP's own.", "DD-RSH-CAM's share of exact exchange comes from the electronic permittivity in r²SCAN, and wasn't made self-consistent. Fitted to the screening in the random-phase approximation on r²SCAN's bands, its inverse range is 1.40 Å⁻¹.", "The search can still miss a lower structure. In 91 settled defects of a random sample, twelve further random starting structures at each charge that they held lowered the least energy at some Fermi level by over 0.1 eV in 11, in r²SCAN's first supercell. The median of those falls was 0.4 eV (17% of the gap), and the largest 1.9 eV. Counting unstable charges too, 27 of 424 states fell by over 0.1 eV. This record's values include no such further random structures.", "To scale any error here, 0.1 eV is 6.3% of this crystal's gap in HSE06. The tests and other runs of ours that the methods' notes cite mostly used earlier builds of the programs."], "on r²SCAN+rVV10": ["Aligned by the mean electrostatic potential, HSE06's valence-band top lies 0.25 eV below r²SCAN+rVV10's, and its conduction-band bottom 0.19 eV above r²SCAN+rVV10's, whose gap is 1.15 eV with the supercell's settings. Unless it is said below, a deep level stays put while those edges move, so its depth changes by that edge's shift.", "With r²SCAN+rVV10, VASP also relaxed the states that are stable or nearly so in a larger supercell, of 114 atoms whose images lie 13.8 Å apart, and corrected them likewise. That changed their energies by −0.14 eV at 0, −0.08 eV at −1 and −0.04 eV at −2. In that cell they and the perfect crystal were last relaxed with four k-points in place of one, which by itself changed their energies by up to 0.01 eV. The results include those changes, while the structures and the relaxation that follows a capture are the first cell's. Any other charge takes the change of the nearest one that was repeated. Counting from the valence-band top, the first cell alone gave (0/−1) at 0.23 eV; (−1/−2) at 0.64 eV.", "Where one more hole or electron leaves the structure and the other spins much as they were, the number of such carriers that are taken to move with their band edge grows by at most one, and beyond the stable charges it doesn't fall. ", "At a charge of 0, it has 6 S at 2.48 Å, where W had 6 S at 2.41 Å. At a charge of −1, with one unpaired electron and 75% of the atoms' spin on six W and one Hf, it has 6 S at 2.48 Å, where W had 6 S at 2.41 Å. At a charge of −2, it has 6 S at 2.48 Å, where W had 6 S at 2.41 Å.", "At a charge of −1 the defect can capture an electron from the conduction-band bottom, which frees 0.89 eV. The atoms then move, by 0.3 amu^½ Å in mass-weighted distance, and give 0.03 eV to phonons, so the emission peaks at 0.87 eV. They relax too little within the cell for the phonons' energy to be told from noise, but by a classical estimate the band is 0.09 eV wide at half its height at 300 K. As it came, that energy is 48 meV, for a Huang–Rhys factor of 0.6, which is only for information. The two states' parabolas cross 7.0 eV up, which is the classical barrier to capture without light. Any error in HSE06's gap passes into these energies. This isn't the light of a transition within Hf's own d or f shells, which wasn't calculated. With so little relaxation the barrier can't be told from noise either. In our tests of an earlier version of this method in GaN, emission peaks were 0.15 to 0.9 eV too low, or 4 to 26% of its gap.", "Each layer's mean position in its plane was held, since in a supercell one defect can make whole layers slide, as it couldn't in a large crystal. Where Hf has a partly filled d or f shell, its levels are less sure, since r²SCAN misplaces such a shell.", "With the Fermi level at the valence-band top, the formation energy is 3.19 eV at a charge of +2. By these runs that charge is never stable, and in a larger cell the defect may not keep it.", "With the Fermi level less than 0.26 eV below the conduction-band bottom its energy is below zero, so it would form until it had pushed the Fermi level back.", "At a charge of +1, where it isn't stable, the last carriers may be the band's own, which only so small a cell holds near the defect.", "The chemical potentials rest on energies at 0 K in r²SCAN+rVV10, by our DFT code, of the elements, the host and any competing phases, each relaxed within its symmetry and searched for lower magnetic states in small cells. Those phases were picked from lists of known and predicted crystals by earlier calculations and learned potentials' estimates, so one may have been missed. Unmeasured cells that seem to be only the host with a little of the guest weren't counted.", "The formation energy depends only on the difference between the two chemical potentials, and other pairs may give the same."], "on HSE06": ["Our DFT code then relaxed the perfect cell and six of the defect's structures in HSE06, on the same lattice but without dispersion forces. The perfect cell's atoms moved by up to 0.01 Å, which gained 0.04 eV, and the defect's structures were given the same moves beforehand. The valence-band top and the gap of 1.59 eV are HSE06's by our DFT code for the crystal's own cell, whose atoms were relaxed likewise, but on a k-mesh and with its symmetry kept. That widened the gap by 0.01 eV.", "At each structure's end our DFT code searched for a lower electronic state, with the net spin free. The atoms were held in that search, so it can miss a state that is lower only once they have moved. At a charge of +2 it found a state 0.04 eV lower, with a net moment of 0.0 μB, which isn't counted, since a carrier is in a band or a wide orbital there, which gains too much by exchange with itself in so small a cell.", "With r²SCAN+rVV10, VASP also relaxed the states that are stable or nearly so in a larger supercell, of 114 atoms whose images lie 13.8 Å apart, and corrected them likewise. That changed their energies by −0.14 eV at 0, −0.08 eV at −1 and −0.04 eV at −2. In that cell they and the perfect crystal were last relaxed with four k-points in place of one, which by itself changed their energies by up to 0.01 eV. HSE06 wasn't run in that cell, and its energies at those charges are given the same changes. Any other charge takes the change of the nearest one that was repeated.", "As the Fermi level rises through the gap, the defect's charge goes from 0 to −1, then −2. (0/−1) lies 0.13 eV above the valence-band top and 1.46 eV below the conduction-band bottom. (−1/−2) lies 0.55 eV above the valence-band top and 1.04 eV below the conduction-band bottom. No positive state was found to be stable in the gap.", "Counting from the valence-band top, the study from r²SCAN+rVV10's energies, in HSE06's gap of 1.58 eV on r²SCAN's structure, has (0/−1) at 0.29 eV; (−1/−2) at 0.69 eV.", "At a charge of 0, it has 6 S at 2.47 Å, where W had 6 S at 2.40 Å. At a charge of −1, with one unpaired electron and 62% of the atoms' spin on six W and one Hf, it has 6 S at 2.48 Å, where W had 6 S at 2.40 Å. At a charge of −2, it has 6 S at 2.48 Å, where W had 6 S at 2.40 Å.", "The defect's own relaxation in HSE06 gained 0.01 eV at +2, 0.00 eV at +1, 0.00 eV at 0, 0.00 eV at −1 and 0.00 eV at −2.", "At a charge of −1 the defect can capture an electron from the conduction-band bottom, which frees 1.04 eV. The atoms then move, by 0.3 amu^½ Å in mass-weighted distance, and give 0.02 eV to phonons, so the emission peaks at 1.02 eV. They relax too little within the cell for the phonons' energy to be told from noise, but by a classical estimate the band is 0.08 eV wide at half its height at 300 K. As it came, that energy is 47 meV, for a Huang–Rhys factor of 0.5, which is only for information. The two states' parabolas cross 12.2 eV up, which is the classical barrier to capture without light. Any error in HSE06's gap passes into these energies. This isn't the light of a transition within Hf's own d or f shells, which wasn't calculated. With so little relaxation the barrier can't be told from noise either. This hybrid's light, as it's calculated here, wasn't checked against measurement.", "Each layer's mean position in its plane was held, since in a supercell one defect can make whole layers slide, as it couldn't in a large crystal. Where Hf has a partly filled d or f shell, its levels are less sure, since its starting structures and spins come from semilocal functionals, and a hybrid too can misplace such a shell."], "on DD-RSH-CAM": ["Our DFT code then relaxed the perfect cell and six of the defect's structures in DD-RSH-CAM, on the same lattice but without dispersion forces. The perfect cell's atoms moved by up to 0.01 Å, which gained 0.03 eV, and the defect's structures were given the same moves beforehand. The valence-band top and the gap of 1.62 eV are DD-RSH-CAM's by our DFT code for the crystal's own cell, whose atoms were relaxed likewise, but on a k-mesh and with its symmetry kept. That widened the gap by 0.01 eV. DD-RSH-CAM's share of exact exchange falls from 100% at short range to 9% at long range, which is the inverse of the crystal's electronic permittivity, and is half way between at 0.3 Å. Where a band edge is made of d levels whose shell isn't full, DD-RSH-CAM's gap can be far too wide: by 1 to 3 eV in the monoxides from MnO to NiO (Liu et al., 2020, J. Phys.: Condens. Matter 32, 015502). In our tests it is 0.7 eV too wide in TiO₂, whose shell is empty, and in LiCoO₂, whose cobalt has no moment, it is 6.5 eV where HSE06 gives 4.2.", "At each structure's end our DFT code searched for a lower electronic state, with the net spin free. The atoms were held in that search, so it can miss a state that is lower only once they have moved. For the states that count it found none more than 0.03 eV lower.", "With r²SCAN+rVV10, VASP also relaxed the states that are stable or nearly so in a larger supercell, of 114 atoms whose images lie 13.8 Å apart, and corrected them likewise. That changed their energies by −0.14 eV at 0, −0.08 eV at −1 and −0.04 eV at −2. In that cell they and the perfect crystal were last relaxed with four k-points in place of one, which by itself changed their energies by up to 0.01 eV. DD-RSH-CAM wasn't run in that cell, and its energies at those charges are given the same changes. Any other charge takes the change of the nearest one that was repeated.", "As the Fermi level rises through the gap, the defect's charge goes from 0 to −1, then −2. (0/−1) lies 0.19 eV above the valence-band top and 1.43 eV below the conduction-band bottom. (−1/−2) lies 0.60 eV above the valence-band top and 1.02 eV below the conduction-band bottom. No positive state was found to be stable in the gap (though the crossing (+1/0) lies only 0.44 eV inside the valence band).", "Counting from the valence-band top, the study from r²SCAN+rVV10's energies, in HSE06's gap of 1.6 eV, has (0/−1) at 0.29 eV; (−1/−2) at 0.69 eV. That puts (0/−1) 1.29 eV and (−1/−2) 0.89 eV below HSE06's conduction-band bottom.", "At a charge of 0, it has 6 S at 2.48 Å, where W had 6 S at 2.40 Å. At a charge of −1, with one unpaired electron and 62% of the atoms' spin on six W and one Hf, it has 6 S at 2.49 Å, where W had 6 S at 2.40 Å. At a charge of −2, it has 6 S at 2.49 Å, where W had 6 S at 2.40 Å.", "The defect's own relaxation in DD-RSH-CAM gained 0.02 eV at +2, 0.01 eV at +1, 0.01 eV at 0, 0.01 eV at −1 and 0.01 eV at −2.", "At a charge of −1 the defect can capture an electron from the conduction-band bottom, which frees 1.02 eV. The atoms then move, by 0.3 amu^½ Å in mass-weighted distance, and give 0.01 eV to phonons, so the emission peaks at 1.01 eV. They relax too little within the cell for the phonons' energy to be told from noise, but by a classical estimate the band is 0.06 eV wide at half its height at 300 K. As it came, that energy is 46 meV, for a Huang–Rhys factor of 0.3, which is only for information. The two states' parabolas cross 17.5 eV up, which is the classical barrier to capture without light. Any error in DD-RSH-CAM's gap passes into these energies. This isn't the light of a transition within Hf's own d or f shells, which wasn't calculated. With so little relaxation the barrier can't be told from noise either. This hybrid's light, as it's calculated here, wasn't checked against measurement.", "Each layer's mean position in its plane was held, since in a supercell one defect can make whole layers slide, as it couldn't in a large crystal. Where Hf has a partly filled d or f shell, its levels are less sure, since its starting structures and spins come from semilocal functionals, and a hybrid too can misplace such a shell."]}, "run_times": ["HSE06 single point, with a search for lower states, in our DFT code (54 atoms): 169 s on 8 vCPUs (AMD EPYC).", "HSE06 relaxation, with a search for lower states, in our DFT code, 5 runs (54 atoms): 97 to 1,661 s each on 8 vCPUs (AMD EPYC, Intel Xeon).", "HSE06 band edges of the host in our DFT code (6 atoms): 5 s on 16 vCPUs (AMD EPYC).", "HSE06 relaxation of the host's own cell in our DFT code (6 atoms): 15 s on 8 vCPUs (AMD EPYC).", "HSE06 band edges of the host in our DFT code (6 atoms): 19 s on 8 vCPUs (AMD EPYC).", "HSE06 relaxation, with a search for lower states, in our DFT code, 2 runs (54 atoms): 21 to 25 s each on one H200.", "DD-RSH-CAM single point, with a search for lower states, in our DFT code (54 atoms): 373 s on 8 vCPUs (AMD EPYC).", "DD-RSH-CAM relaxation, with a search for lower states, in our DFT code, 3 runs (54 atoms): 121 to 695 s each on 8 vCPUs (AMD EPYC, Intel Xeon).", "DD-RSH-CAM band edges of the host in our DFT code (6 atoms): 8 s on 16 vCPUs (AMD EPYC).", "DD-RSH-CAM relaxation of the host's own cell in our DFT code (6 atoms): 13 s on 8 vCPUs (AMD EPYC).", "DD-RSH-CAM band edges of the host in our DFT code (6 atoms): 12 s on 8 vCPUs (AMD EPYC).", "DD-RSH-CAM relaxation, with a search for lower states, in our DFT code, 4 runs (54 atoms): 36 to 60 s each on one H200.", "HSE06 single point, with a search for lower states, in our DFT code (54 atoms): 9 s on one H200.", "DD-RSH-CAM single point, with a search for lower states, in our DFT code (54 atoms): 12 s on one H200.", "HSE06 single point of a reference in our DFT code, 2 runs (1 to 2 atoms): 14 to 46 s each on 8 vCPUs (AMD EPYC, Intel Xeon).", "r²SCAN+rVV10 single point, with a search for lower states, in our DFT code, 4 runs (54 atoms): 24 to 197 s each on 8 vCPUs (AMD EPYC, Intel Xeon).", "r²SCAN+rVV10 single point of a reference in our DFT code, 2 runs (1 to 2 atoms): 5 to 22 s each on 8 vCPUs (Intel Xeon).", "G₀W₀ of the host in our DFT code (6 atoms): 26 s on 16 vCPUs (Intel Xeon).", "G₀W₀ of a doped supercell in our DFT code, 2 runs (54 atoms): 127 to 136 s each on 16 vCPUs (Intel Xeon)."]}